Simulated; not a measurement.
{"series": "Co adatoms on Al(111), with a solute in a quarter of its top layer", "what_changes": "the solute", "about": "These values are gathered from the members' own records, and the series may have further members that aren't given here. A pair of members is compared in the methods that have both. The methods disagree on it if two put it in opposite orders, each by more than any stated margin, and it's otherwise too close to tell if one is within that margin. Signs are counted likewise. A percentage is null where the mean size is within the margin. Agreement between methods doesn't show that they're right.", "quantities": [{"quantity": "barrier for hopping, in the easiest direction, in eV", "methods_and_checks": [{"for": ["none"], "about": "Plane-wave PAW in the DFT code. Sites and paths were searched on a learned potential that was corrected to each member's first method, and were converged in every semilocal one, while any hybrid's values are single points. A barrier for hopping is the highest saddle on the lowest route that was found from the adatom's lowest site to a copy of it, less that site's energy. On flat faces, mostly of metals, r²SCAN+rVV10's barriers have a median error of 26% against 87 measurements, which misses our mark of 20%."}, {"for": ["Mg", "Si", "Ti", "Cr", "Mn", "Zn", "Ga", "Ge", "Zr", "Mo", "Ag", "In", "Ta", "W", "Au", "Bi"], "about": "Plane-wave PAW in the DFT code. Sites and paths were searched on a learned potential that was corrected to each member's first method, and were converged in every semilocal one, while any hybrid's values are single points. A barrier for hopping is the highest saddle on the lowest route that was found from the adatom's lowest site to a copy of it, less that site's energy. On flat faces, mostly of metals, r²SCAN+rVV10's barriers have a median error of 26% against 87 measurements, which misses our mark of 20%. No strained, capped, alloyed or partly covered metal was among them."}], "members": [{"member": "none", "note": "Its own record lists a doubt, and the adatom is only metastable on the surface. A rearranged structure has an adsorption energy of -4.75 eV in r²SCAN+rVV10.", "r²SCAN+rVV10": 0.118, "PBEsol": 0.208, "RPBE": 0.163}, {"member": "Mg", "note": "Its own record lists a doubt, and the adatom is only metastable on the surface. A rearranged structure has an adsorption energy of -4.82 eV in r²SCAN+rVV10.", "r²SCAN+rVV10": 0.901, "PBEsol": 0.996, "RPBE": 0.917}, {"member": "Si", "note": "Its own record lists a doubt, and the adatom is only metastable on the surface. A rearranged structure has an adsorption energy of -5.16 eV in r²SCAN+rVV10.", "r²SCAN+rVV10": 1.045, "PBEsol": 1.384, "RPBE": 1.22}, {"member": "Ti", "note": "Its own record lists a doubt, and the adatom is only metastable on the surface. A rearranged structure has an adsorption energy of -4.43 eV in r²SCAN+rVV10.", "r²SCAN+rVV10": 0.238, "PBEsol": 0.66, "RPBE": 0.437}, {"member": "Cr", "note": "Its own record lists a doubt, and the adatom is only metastable on the surface. A rearranged structure has an adsorption energy of -5.65 eV in PBEsol.", "PBEsol": 1.415, "RPBE": 0.804}, {"member": "Mn", "note": "Its own record lists a doubt, and the adatom is only metastable on the surface. A rearranged structure has an adsorption energy of -6.06 eV in PBEsol.", "PBEsol": 1.821, "r²SCAN+rVV10": 0.502, "RPBE": 1.113}, {"member": "Zn", "note": "Its own record lists a doubt, and the adatom is only metastable on the surface. A rearranged structure has an adsorption energy of -5.06 eV in r²SCAN+rVV10.", "r²SCAN+rVV10": 0.182, "RPBE": 0.447}, {"member": "Ga", "note": "Its own record lists a doubt, and the adatom is only metastable on the surface. A rearranged structure has an adsorption energy of -5.04 eV in r²SCAN+rVV10.", "r²SCAN+rVV10": 0.154, "RPBE": 0.365}, {"member": "Ge", "note": "Its own record lists a doubt, and the adatom is only metastable on the surface. A rearranged structure has an adsorption energy of -5.42 eV in r²SCAN+rVV10.", "r²SCAN+rVV10": 0.247, "PBEsol": 0.326}, {"member": "Zr", "note": "Its own record lists a doubt, and the adatom is only metastable on the surface. A rearranged structure has an adsorption energy of -4.96 eV in r²SCAN+rVV10.", "r²SCAN+rVV10": 0.292, "PBEsol": 0.479, "RPBE": 0.362}, {"member": "Mo", "note": "Its own record lists a doubt, and the adatom is only metastable on the surface. A rearranged structure has an adsorption energy of -5.82 eV in PBEsol.", "PBEsol": 1.322, "r²SCAN+rVV10": 0.44, "RPBE": 0.962}, {"member": "Ag", "note": "Its own record lists a doubt, and the adatom is only metastable on the surface. A rearranged structure has an adsorption energy of -4.50 eV in r²SCAN+rVV10.", "r²SCAN+rVV10": 0.359, "PBEsol": 0.705, "RPBE": 0.68}, {"member": "In", "note": "Its own record lists a doubt, and the adatom is only metastable on the surface. A rearranged structure has an adsorption energy of -5.19 eV in r²SCAN+rVV10.", "r²SCAN+rVV10": 0.696, "PBEsol": 0.751, "RPBE": 0.795}, {"member": "Ta", "note": "Its own record lists a doubt, and the adatom is only metastable on the surface. A rearranged structure has an adsorption energy of -4.43 eV in r²SCAN+rVV10.", "r²SCAN+rVV10": 0.273, "PBEsol": 0.833, "RPBE": 0.587}, {"member": "W", "note": "Its own record lists a doubt, and the adatom is only metastable on the surface. A rearranged structure has an adsorption energy of -4.75 eV in r²SCAN+rVV10.", "r²SCAN+rVV10": 0.695, "PBEsol": 1.524, "RPBE": 1.2}, {"member": "Au", "note": "Its own record lists a doubt, and the adatom is only metastable on the surface. A rearranged structure has an adsorption energy of -5.00 eV in r²SCAN+rVV10.", "r²SCAN+rVV10": 0.127, "PBEsol": 0.479}, {"member": "Bi", "note": "Its own record lists a doubt, and the adatom is only metastable on the surface. A rearranged structure has an adsorption energy of -5.76 eV in r²SCAN+rVV10.", "r²SCAN+rVV10": 0.498, "PBEsol": 0.591, "RPBE": 0.51}], "agreement": {"margin": 0.02, "all methods": {"on_each_member's_sign": {"agree": 17, "disagree": 0}, "on_each_pair's_order": {"agree": 99, "disagree": 20, "too_close_to_tell": 9}}, "PBEsol against r²SCAN+rVV10": {"on_each_member's_sign": {"agree": 14, "disagree": 0}, "on_each_pair's_order": {"agree": 69, "disagree": 16, "too_close_to_tell": 6}, "mean_difference": 0.403, "mean_absolute_difference_as_percent_of_the_mean_size": 87.8, "mean_absolute_difference_in_changes_between_members_as_percent_of_their_mean_size": 125.8}, "RPBE against r²SCAN+rVV10": {"on_each_member's_sign": {"agree": 14, "disagree": 0}, "on_each_pair's_order": {"agree": 75, "disagree": 10, "too_close_to_tell": 6}, "mean_difference": 0.24, "mean_absolute_difference_as_percent_of_the_mean_size": 52.6, "mean_absolute_difference_in_changes_between_members_as_percent_of_their_mean_size": 68.8}}}, {"quantity": "barrier for exchange with a surface atom, in eV", "methods_and_checks": [{"for": ["none"], "about": "Plane-wave PAW in the DFT code. Sites and paths were searched on a learned potential that was corrected to each member's first method, and were converged in every semilocal one, while any hybrid's values are single points. In an exchange the adatom takes a surface atom's place, and that atom becomes the adatom. On flat faces, mostly of metals, r²SCAN+rVV10's barriers have a median error of 26% against 87 measurements, which misses our mark of 20%."}, {"for": ["Mg", "Si", "Cr", "Mn", "Cu", "Zn", "Ga", "Ge", "Mo", "Ru", "Pd", "Ag", "In", "Ta", "W", "Ir", "Au", "Bi"], "about": "Plane-wave PAW in the DFT code. Sites and paths were searched on a learned potential that was corrected to each member's first method, and were converged in every semilocal one, while any hybrid's values are single points. In an exchange the adatom takes a surface atom's place, and that atom becomes the adatom. On flat faces, mostly of metals, r²SCAN+rVV10's barriers have a median error of 26% against 87 measurements, which misses our mark of 20%. No strained, capped, alloyed or partly covered metal was among them."}], "members": [{"member": "none", "note": "Its own record lists a doubt, and the adatom is only metastable on the surface. A rearranged structure has an adsorption energy of -4.75 eV in r²SCAN+rVV10.", "RPBE": 0.131}, {"member": "Mg", "note": "Its own record lists a doubt, and the adatom is only metastable on the surface. A rearranged structure has an adsorption energy of -4.82 eV in r²SCAN+rVV10.", "r²SCAN+rVV10": 0.328, "PBEsol": 0.046, "RPBE": 0.023}, {"member": "Si", "note": "Its own record lists a doubt, and the adatom is only metastable on the surface. A rearranged structure has an adsorption energy of -5.16 eV in r²SCAN+rVV10.", "r²SCAN+rVV10": 0.038, "PBEsol": 0.024, "RPBE": 0.02}, {"member": "Cr", "note": "Its own record lists a doubt, and the adatom is only metastable on the surface. A rearranged structure has an adsorption energy of -5.65 eV in PBEsol.", "PBEsol": 0.247, "r²SCAN+rVV10": 0.457, "RPBE": 0.305}, {"member": "Mn", "note": "Its own record lists a doubt, and the adatom is only metastable on the surface. A rearranged structure has an adsorption energy of -6.06 eV in PBEsol.", "PBEsol": 0.152, "r²SCAN+rVV10": 0.186, "RPBE": 0.164}, {"member": "Cu", "note": "Its own record lists a doubt, and the adatom is only metastable on the surface. A rearranged structure has an adsorption energy of -4.94 eV in r²SCAN+rVV10.", "r²SCAN+rVV10": 0.081}, {"member": "Zn", "note": "Its own record lists a doubt, and the adatom is only metastable on the surface. A rearranged structure has an adsorption energy of -5.06 eV in r²SCAN+rVV10.", "PBEsol": 0.16, "RPBE": 0.173}, {"member": "Ga", "note": "Its own record lists a doubt, and the adatom is only metastable on the surface. A rearranged structure has an adsorption energy of -5.04 eV in r²SCAN+rVV10.", "r²SCAN+rVV10": 0.135, "PBEsol": 0.214, "RPBE": 0.15}, {"member": "Ge", "note": "Its own record lists a doubt, and the adatom is only metastable on the surface. A rearranged structure has an adsorption energy of -5.42 eV in r²SCAN+rVV10.", "r²SCAN+rVV10": 0.039, "PBEsol": 0.007}, {"member": "Mo", "note": "Its own record lists a doubt, and the adatom is only metastable on the surface. A rearranged structure has an adsorption energy of -5.82 eV in PBEsol.", "PBEsol": 0.218, "r²SCAN+rVV10": 0.36, "RPBE": 0.263}, {"member": "Ru", "note": "Its own record lists a doubt, and the adatom is only metastable on the surface. A rearranged structure has an adsorption energy of -5.33 eV in r²SCAN+rVV10.", "r²SCAN+rVV10": 0.084, "PBEsol": 0.248, "RPBE": 0.139}, {"member": "Pd", "note": "Its own record lists a doubt, and the adatom is only metastable on the surface.", "r²SCAN+rVV10": 0.236, "PBEsol": 0.563, "RPBE": 0.557}, {"member": "Ag", "note": "Its own record lists a doubt, and the adatom is only metastable on the surface. A rearranged structure has an adsorption energy of -4.50 eV in r²SCAN+rVV10.", "r²SCAN+rVV10": 0.642, "PBEsol": 0.381, "RPBE": 0.404}, {"member": "In", "note": "Its own record lists a doubt, and the adatom is only metastable on the surface. A rearranged structure has an adsorption energy of -5.19 eV in r²SCAN+rVV10.", "r²SCAN+rVV10": 0.602, "PBEsol": 0.357, "RPBE": 0.515}, {"member": "Ta", "note": "Its own record lists a doubt, and the adatom is only metastable on the surface. A rearranged structure has an adsorption energy of -4.43 eV in r²SCAN+rVV10.", "PBEsol": 0.736}, {"member": "W", "note": "Its own record lists a doubt, and the adatom is only metastable on the surface. A rearranged structure has an adsorption energy of -4.75 eV in r²SCAN+rVV10.", "r²SCAN+rVV10": 0.317, "PBEsol": 0.207, "RPBE": 0.243}, {"member": "Ir", "note": "Its own record lists a doubt, and the adatom is only metastable on the surface. A rearranged structure has an adsorption energy of -6.54 eV in r²SCAN+rVV10.", "r²SCAN+rVV10": 0.047}, {"member": "Au", "note": "Its own record lists a doubt, and the adatom is only metastable on the surface. A rearranged structure has an adsorption energy of -5.00 eV in r²SCAN+rVV10.", "PBEsol": 0.412, "RPBE": 0.443}, {"member": "Bi", "note": "Its own record lists a doubt, and the adatom is only metastable on the surface. A rearranged structure has an adsorption energy of -5.76 eV in r²SCAN+rVV10.", "r²SCAN+rVV10": 0.157, "RPBE": 0.126}], "agreement": {"margin": 0.02, "all methods": {"on_each_member's_sign": {"agree": 13, "disagree": 0, "too_close_to_tell": 2}, "on_each_pair's_order": {"agree": 71, "disagree": 20, "too_close_to_tell": 9}}, "r²SCAN+rVV10 against RPBE": {"on_each_member's_sign": {"agree": 11, "disagree": 0, "too_close_to_tell": 1}, "on_each_pair's_order": {"agree": 48, "disagree": 12, "too_close_to_tell": 6}, "mean_difference": 0.0527, "mean_absolute_difference_as_percent_of_the_mean_size": 48.6, "mean_absolute_difference_in_changes_between_members_as_percent_of_their_mean_size": 83.7}, "PBEsol against RPBE": {"on_each_member's_sign": {"agree": 12, "disagree": 0, "too_close_to_tell": 1}, "on_each_pair's_order": {"agree": 63, "disagree": 7, "too_close_to_tell": 8}, "mean_difference": -0.0131, "mean_absolute_difference_as_percent_of_the_mean_size": 17.1, "mean_absolute_difference_in_changes_between_members_as_percent_of_their_mean_size": 33.5}}}, {"quantity": "adsorption energy, in eV", "methods_and_checks": ["Plane-wave PAW in the DFT code. Sites and paths were searched on a learned potential that was corrected to each member's first method, and were converged in every semilocal one, while any hybrid's values are single points. An adsorption energy is from the clean slab and the free atom, and is negative where the atom binds. Against 26 measured adsorption energies of metal atoms, nearly all on metals, r²SCAN+rVV10's median error is 26% (0.53 eV; always guessing the measured median gives 15%), and it binds too strongly in 21. That misses our mark of 10%."], "members": [{"member": "none", "note": "Its own record lists a doubt, and the adatom is only metastable on the surface. A rearranged structure has an adsorption energy of -4.75 eV in r²SCAN+rVV10.", "r²SCAN+rVV10": -3.165, "PBEsol": -4.297, "RPBE": -3.125}, {"member": "Mg", "note": "Its own record lists a doubt, and the adatom is only metastable on the surface. A rearranged structure has an adsorption energy of -4.82 eV in r²SCAN+rVV10.", "r²SCAN+rVV10": -3.484, "PBEsol": -4.593, "RPBE": -3.331}, {"member": "Si", "note": "Its own record lists a doubt, and the adatom is only metastable on the surface. A rearranged structure has an adsorption energy of -5.16 eV in r²SCAN+rVV10.", "r²SCAN+rVV10": -4.112, "PBEsol": -5.569, "RPBE": -4.267}, {"member": "Ti", "note": "Its own record lists a doubt, and the adatom is only metastable on the surface. A rearranged structure has an adsorption energy of -4.43 eV in r²SCAN+rVV10.", "r²SCAN+rVV10": -3.18, "PBEsol": -4.394, "RPBE": -3.106}, {"member": "Cr", "note": "Its own record lists a doubt, and the adatom is only metastable on the surface. A rearranged structure has an adsorption energy of -5.65 eV in PBEsol.", "PBEsol": -5.231, "r²SCAN+rVV10": -3.162, "RPBE": -3.498}, {"member": "Mn", "note": "Its own record lists a doubt, and the adatom is only metastable on the surface. A rearranged structure has an adsorption energy of -6.06 eV in PBEsol.", "PBEsol": -5.693, "r²SCAN+rVV10": -3.405, "RPBE": -3.886}, {"member": "Co", "note": "Its own record lists a doubt, and the adatom is only metastable on the surface. In PBEsol and RPBE its slab has a lower, reconstructed top layer, from which any adsorption energy counts.", "PBEsol": -6.762, "RPBE": -5.238}, {"member": "Ni", "note": "Its own record lists a doubt, and the adatom is only metastable on the surface. In PBEsol its slab has a lower, reconstructed top layer, from which any adsorption energy counts.", "PBEsol": -4.437}, {"member": "Cu", "note": "Its own record lists a doubt, and the adatom is only metastable on the surface. A rearranged structure has an adsorption energy of -4.94 eV in r²SCAN+rVV10.", "r²SCAN+rVV10": -3.005, "PBEsol": -4.178, "RPBE": -3.075}, {"member": "Zn", "note": "Its own record lists a doubt, and the adatom is only metastable on the surface. A rearranged structure has an adsorption energy of -5.06 eV in r²SCAN+rVV10.", "r²SCAN+rVV10": -3.201, "PBEsol": -4.301, "RPBE": -3.172}, {"member": "Ga", "note": "Its own record lists a doubt, and the adatom is only metastable on the surface. A rearranged structure has an adsorption energy of -5.04 eV in r²SCAN+rVV10.", "r²SCAN+rVV10": -3.185, "PBEsol": -4.327, "RPBE": -3.216}, {"member": "Ge", "note": "Its own record lists a doubt, and the adatom is only metastable on the surface. A rearranged structure has an adsorption energy of -5.42 eV in r²SCAN+rVV10.", "r²SCAN+rVV10": -3.273, "PBEsol": -4.475, "RPBE": -3.225}, {"member": "Zr", "note": "Its own record lists a doubt, and the adatom is only metastable on the surface. A rearranged structure has an adsorption energy of -4.96 eV in r²SCAN+rVV10.", "r²SCAN+rVV10": -3.25, "PBEsol": -4.283, "RPBE": -3.046}, {"member": "Mo", "note": "Its own record lists a doubt, and the adatom is only metastable on the surface. A rearranged structure has an adsorption energy of -5.82 eV in PBEsol.", "PBEsol": -4.97, "r²SCAN+rVV10": -3.388, "RPBE": -3.581}, {"member": "Ru", "note": "Its own record lists a doubt, and the adatom is only metastable on the surface. A rearranged structure has an adsorption energy of -5.33 eV in r²SCAN+rVV10.", "r²SCAN+rVV10": -2.95, "PBEsol": -3.909, "RPBE": -2.843}, {"member": "Pd", "note": "Its own record lists a doubt, and the adatom is only metastable on the surface.", "r²SCAN+rVV10": -3.006, "PBEsol": -4.234, "RPBE": -3.114}, {"member": "Ag", "note": "Its own record lists a doubt, and the adatom is only metastable on the surface. A rearranged structure has an adsorption energy of -4.50 eV in r²SCAN+rVV10.", "r²SCAN+rVV10": -3.069, "PBEsol": -4.169, "RPBE": -3.051}, {"member": "In", "note": "Its own record lists a doubt, and the adatom is only metastable on the surface. A rearranged structure has an adsorption energy of -5.19 eV in r²SCAN+rVV10.", "r²SCAN+rVV10": -3.641, "PBEsol": -4.832, "RPBE": -3.593}, {"member": "Sn", "note": "Its own record lists a doubt, and the adatom is only metastable on the surface. A rearranged structure has an adsorption energy of -5.59 eV in r²SCAN+rVV10.", "r²SCAN+rVV10": -3.723, "PBEsol": -4.764, "RPBE": -3.61}, {"member": "Ta", "note": "Its own record lists a doubt, and the adatom is only metastable on the surface. A rearranged structure has an adsorption energy of -4.43 eV in r²SCAN+rVV10.", "r²SCAN+rVV10": -3.23, "PBEsol": -4.437, "RPBE": -3.182}, {"member": "W", "note": "Its own record lists a doubt, and the adatom is only metastable on the surface. A rearranged structure has an adsorption energy of -4.75 eV in r²SCAN+rVV10.", "r²SCAN+rVV10": -3.647, "PBEsol": -5.198, "RPBE": -3.842}, {"member": "Ir", "note": "Its own record lists a doubt, and the adatom is only metastable on the surface. A rearranged structure has an adsorption energy of -6.54 eV in r²SCAN+rVV10.", "r²SCAN+rVV10": -2.911}, {"member": "Pt", "note": "Its own record lists a doubt, and the adatom is only metastable on the surface.", "r²SCAN+rVV10": -2.973, "PBEsol": -4.286, "RPBE": -3.212}, {"member": "Au", "note": "Its own record lists a doubt, and the adatom is only metastable on the surface. A rearranged structure has an adsorption energy of -5.00 eV in r²SCAN+rVV10.", "r²SCAN+rVV10": -3.075, "PBEsol": -4.163, "RPBE": -3.034}, {"member": "Pb", "note": "Its own record lists a doubt, and the adatom is only metastable on the surface. A rearranged structure has an adsorption energy of -5.51 eV in r²SCAN+rVV10.", "r²SCAN+rVV10": -3.686, "PBEsol": -4.883, "RPBE": -3.642}, {"member": "Bi", "note": "Its own record lists a doubt, and the adatom is only metastable on the surface. A rearranged structure has an adsorption energy of -5.76 eV in r²SCAN+rVV10.", "r²SCAN+rVV10": -4.063, "PBEsol": -4.991, "RPBE": -3.949}], "agreement": {"margin": 0.02, "all methods": {"on_each_member's_sign": {"agree": 24, "disagree": 0}, "on_each_pair's_order": {"agree": 207, "disagree": 50, "too_close_to_tell": 19}}, "r²SCAN+rVV10 against PBEsol": {"on_each_member's_sign": {"agree": 23, "disagree": 0}, "on_each_pair's_order": {"agree": 197, "disagree": 37, "too_close_to_tell": 19}, "mean_difference": 1.27, "mean_absolute_difference_as_percent_of_the_mean_size": 27.6, "mean_absolute_difference_in_changes_between_members_as_percent_of_their_mean_size": 59.4}, "RPBE against PBEsol": {"on_each_member's_sign": {"agree": 24, "disagree": 0}, "on_each_pair's_order": {"agree": 238, "disagree": 18, "too_close_to_tell": 20}, "mean_difference": 1.25, "mean_absolute_difference_as_percent_of_the_mean_size": 26.7, "mean_absolute_difference_in_changes_between_members_as_percent_of_their_mean_size": 30.1}}}]}